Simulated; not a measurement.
{"formula": "ScZrF6", "space_group": "Fm-3m", "property": "plasma frequency and Fermi velocity", "method": {"name": "r²SCAN", "program": "The DFT code and BoltzTraP2 26.3.1", "known_error": "In our tests on 28 metals, its plasma frequencies missed the measured ones by 13% in the median and were mostly too high, most of all in the magnets Fe and FeSn, at 1.7 and 2.6 times the measured."}, "notes": ["BoltzTraP2 interpolated the bands from 56 irreducible k-points. The sums over the Fermi surface are at 300 K, without spin–orbit coupling. The plasma frequency is Drude's, unscreened. All electrons are taken to have one mean free path λ, which isn't calculated. Correlations that make electrons heavier are left out.", "These are the figures of the magnetic order that is given, and can change much with that order.", "The remaining notes are on the crystal's structure and ground state.", "Without a U, r²SCAN can turn an insulating oxide or halide with moments into a metal.", "r²SCAN can give a metal moments that are too large, or that the real one lacks, and can choose the wrong order."], "caution": "The crystal's structure or ground state is in some doubt; see the notes after the results.", "structure": {"cell": {"a": 8.253}, "sites": [["Sc", "4a", 0, 0, 0], ["Zr", "4b", 0.5, 0.5, 0.5], ["F", "24e", 0.248, 0, 0]], "relaxed_in": "r²SCAN", "starting_structure": "a calculated one from the Alexandria database"}, "values": {"plasma_frequency_eV": 2.08, "rms_fermi_velocity_1e5_m_per_s": 2.72, "resistivity_times_mean_free_path_1e-16_ohm_m2": 31.2, "spin_polarisation_of_current_percent": 100}, "ground_state": {"method": "r²SCAN", "program": "dft", "energy_above_hull_meV_per_atom": 108, "magnetic_order": "ferromagnetic"}, "notes_on_the_results": {"notes": ["The mean plasma frequency is 2.08 eV for the majority spin and 0.00 eV for the minority spin, which add in squares. In these sums the two spins have 0.40 and 0.00 states per eV and atom. With one relaxation time, the current's spin polarisation is 100%, in favour of the majority spin.", "The remaining notes are on the crystal's structure and ground state.", "The Sc and Zr ions lie on a symmetry axis and, by a rough count from the net moment, may have their d level partly filled, and no run started from a Jahn–Teller distortion that alternates from ion to ion. So r²SCAN could have missed a gap that needs such a distortion, or an order of the orbitals or charges."]}, "run_times": {"this_property": ["r²SCAN single point with band energies (8 atoms, 864 k-points, bands at 29 k-points, spin-polarised): 16 s on 4 vCPUs (AMD EPYC).", "r²SCAN single point with band energies, 2 runs (8 atoms, 864 k-points, spin-polarised): 7 s (bands at 56 k-points) and 18 s (bands at 320 k-points) on 16 vCPUs (AMD EPYC).", "BoltzTraP2, band interpolation and Boltzmann transport, 2 runs (8 atoms, 6 bands): 5 s (29 irreducible k-points) and 5 s (56 irreducible k-points) on 4 vCPUs.", "Together these used 8.4 vCPU-minutes."]}}